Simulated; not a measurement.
{"property": "capture of carriers at a defect's level", "host": "monoclinic HfO₂", "formula": "HfO2", "space_group": "P2_1/c", "defect": "Ca on a site of Hf next to Sn on a site of Hf", "symbol": "Ca_Hf–Sn_Hf", "level": "(0/-1)", "method": "Every value is calculated by DFT, and not measured, in our plane-wave PAW DFT code. Each is under its method's name: the screened hybrid HSE06; DD-r²SCAN, which is r²SCAN with a share of 1/ε∞ = 0.22 of unscreened exact exchange; the middle-range hybrid HISS; or plain r²SCAN, whose gap is too narrow. The cell has 144 sites, on r²SCAN's lattice, with one mean-value k-point and smooth cutoffs centred on 510 eV (HSE06 and HISS) and 540 eV (DD-r²SCAN and r²SCAN). Each charge's start came from a search of many sites, shapes and spins in r²SCAN and HSE06, on an earlier build. HSE06 relaxed those starts. To find two states that a downhill path joins, one charge's structure is then given the other charge and relaxed. Each method relaxed both states at those spins, and followed each along the line through the minima, with closed shells kept unpolarised. Lower electronic states were searched for at both minima's structures, and not at the other points. The points take a looser SCF tolerance than the default, which moved a test's energy by under 0.2 meV. Where the carrier leaves its orbital on the defect, the difference of the two curves is extended as a straight line. Levels have Kumagai and Oba's correction (Phys. Rev. B 89, 195205), and count from that method's own band edges. The ions beyond the cell are added, as a second vibration that a point charge displaces, to the relaxation energies, Huang–Rhys factors, light, barriers and cross-sections. Cross-sections follow Alkauskas, Yan and Van de Walle (Phys. Rev. B 90, 075202), on each method's anharmonic curves. All take HSE06's electron–phonon coupling with the bands within 26 meV of the edge, uncorrected for the cell's charge, and a point charge's Sommerfeld factor at HSE06's harmonic mean mass. That analysis is by our own code. There is no spin–orbit coupling, dispersion term, vibrational entropy or narrowing of the gap by vibrations.", "lab_check": {"result": "This kind missed most of the marks that were set before it was compared with measurements. Only its levels passed. The figures are HSE06's, mostly for Si, Ge and GaN, and no gate oxide or silicon nitride was checked.", "levels": "Passed in HSE06 and DD-r²SCAN, and missed in the other two. 55 of 57 were found, and missed by 0.13 eV on average (10% of the gap), and by up to 0.67. DD-r²SCAN's missed by 0.13, HISS's by 0.18 and r²SCAN's by 0.28. Differences within a host missed by 0.14 eV, which is 90% of their mean size, though those over 0.2 eV had the right sign in 93% of pairs. The only three in oxides (Ga₂O₃ and ZnO) were all about 0.4 eV too shallow (34 to 71% of their depth). HSE06's gaps of GaN and AlN are 8% too narrow, and the other hybrids' 5 to 16% too wide. Oxides' gaps may be further off.", "relaxation_energies": "Missed. 20 were too large by 0.17 eV on average (53% of the measured mean), as an offset and not a factor, and the other hybrids' were larger still. In GaN about 0.07 eV of that comes from how the measured ones are defined. Changes within a host were good to 28%, and those over 0.1 eV had the right sign in 96% of pairs. Ten phonon energies were 37% too low, largely as they leave out the ions beyond the cell.", "light": "Missed. All 16 energies were too low, by 0.45 eV on average (17%; DD-r²SCAN's missed by 12% and HISS's by 11%) and by up to 1.3 in ZnO, though changes over 0.2 eV within a host all had the right sign. Ten widths in GaN were within 11% on average, but their order was unreliable.", "cross_sections": "Missed badly. 30 of 44 got a value. The 16 that release under three times their relaxation energy were off by a median factor of 10, and by up to 10⁵. The other 14 were off by a median factor of about 6,000, and by up to 10¹⁰ or more, nearly all too low, as were all 7 at attractive centres.", "barriers": "Missed. The cross-sections' own had a value for only 11, which missed by 0.02 eV on average, or as much as their size. Of the 16 classical barriers on the curves, 8 were under 0.1 eV, and the rest were 0.12 to 2.3 eV. So a high barrier or a small cross-section here doesn't show that the real capture is slow."}, "known_error": "A random sample, of 69 levels of 25 defects, was repeated in HSE06 in a cell about twice as large, at one k-point. In gaps over 2 eV the levels moved by 0.3% of the gap on average, the relaxation energies by 1.5% of their mean and the barriers by 5% of theirs. In narrower gaps those were 1.3%, 7% and 27%, the last mostly in a few cases. Cross-sections typically moved under twofold, but at worst by over 10⁵ (in Ge). By the later, fuller set of those repeats, about one in nine distances between the minima, and one in seven Huang–Rhys factors, moved by 10% or more. Searching 26 crossings in all coordinates changed their barriers by about 20% of their mean, and lowered 5 by over 0.1 eV. In a small cell, VASP's HSE06 repeated 172 sums of the two relaxation energies to 0.3% of their mean in the wider gaps, and to 0.5% in the narrower. In one more it ended in another electronic state, and was 55% higher. A barrier that rests on an extended curve is rough. Searching 61 defects again, with three times the random moves, found a lower state at 7 of their 183 stable charges (4%).", "definitions": "Q is the mass-weighted distance along the straight line from the higher charge's minimum (x = 0) to the lower's (x = 1). A charge's relaxation energy is its energy at the other's structure above its own minimum. Its phonon energy is from the cell's curvature along Q about that minimum, and its Huang–Rhys factor counts the phonons in its relaxation. A barrier on the curves is the least classical energy at which the two states meet, with the carrier at its band's edge. Tunnelling or a crossing off the line can make a real activation energy far lower, and a repulsive centre's field adds to it. Marcus's is (released − λ)²/4λ, for the mean relaxation energy λ, where the two are within twofold. A capture is inverted if it releases more than the final charge's relaxation energy. Light's energies are vertical ones, between the level and that band's edge. They're given where they lie in the gap and both charges keep the carrier on the defect, and don't show that it glows. A width is at half height, for a Gaussian. It takes one vibration along the line for all those in the cell, and so is narrower than they would give wherever soft and stiff ones both take part. A cross-section is for direct capture by many phonons alone, into one final structure, and is the coefficient over √(3kT/m), with the density-of-states mass. It leaves out capture through excited or hydrogen-like states, other vibrations, Auger capture and light, so a real one can be far larger. The carrier is taken to be in its band, though many oxides trap holes by themselves. A host's atom between the sites, with an empty site beside it, has sometimes just swung aside by about 1 Å, with its bonds whole. A small v is a vacancy.", "notes_with_values_in_HSE06_unless_they_name_another_method": ["In this host HSE06 traps a hole with no defect, about 0.11 eV from its band's edge. So a defect binds one only by as much as its level is deeper than that.", "Some of these results are doubtful; see the notes after them."], "band_gap_eV": {"HSE06": 5.72, "DD-r²SCAN": 6.58, "HISS": 6.58, "r²SCAN": 4.59}, "level_above_valence_band_eV": {"HSE06": 1.26, "DD-r²SCAN": 1.53, "HISS": 1.88, "r²SCAN": 0.2}, "distance_between_the_minima_u½Å": {"HSE06": 4.03, "DD-r²SCAN": 3.96, "HISS": 3.97, "r²SCAN": 4.19}, "longest_move_of_an_atom_Å": {"HSE06": 0.57, "DD-r²SCAN": 0.56, "HISS": 0.58, "r²SCAN": 0.57}, "part_of_each_relaxation_energy_from_ions_beyond_the_cell_eV": 0.28, "states": [{"charge": 0, "net_spin_μB": 0, "structure_in_HSE06": "One O lies between the sites, with 1 O at 1.46 Å, 1 Sn at 2.04 Å and 2 Hf at 2.13 to 2.82 Å. One Ca lies on a 7-fold site of Hf, with 6 O at 2.18 to 2.36 Å. One Sn lies 0.41 Å from a 7-fold site of Hf, with 6 O at 1.97 to 2.14 Å. A 3-fold site of O is empty, 1.07 Å from the O, 2.04 Å from the Ca and 2.39 Å from the Sn.", "relaxation_is_a_rough_one_from_an_extended_curve_in": "HSE06, DD-r²SCAN and HISS", "relaxation_energy_eV": {"HSE06": 2.39, "DD-r²SCAN": 2.53, "HISS": 3.18, "r²SCAN": 0.88}, "phonon_energy_meV": {"HSE06": 62, "DD-r²SCAN": 62, "HISS": 67, "r²SCAN": 55}, "Huang_Rhys_factor": {"HSE06": 38.0, "DD-r²SCAN": 39.0, "HISS": 47.0, "r²SCAN": 14.0}}, {"charge": -1, "net_spin_μB": 1, "structure_in_HSE06": "One Ca lies on a 7-fold site of Hf, with 7 O at 2.18 to 2.44 Å. One Sn lies on a 7-fold site of Hf, with 6 O at 2.00 to 2.13 Å. Those two atoms are 3.95 Å apart.", "relaxation_energy_eV": {"HSE06": 4.39, "DD-r²SCAN": 4.52, "HISS": 4.81, "r²SCAN": 4.07}, "phonon_energy_meV": {"HSE06": 37, "DD-r²SCAN": 38, "HISS": 39, "r²SCAN": 32}, "Huang_Rhys_factor": {"HSE06": 120.0, "DD-r²SCAN": 120.0, "HISS": 120.0, "r²SCAN": 120.0}}], "electron_capture": {"reaction": "Ca_Hf–Sn_Hf(0) + e⁻ → Ca_Hf–Sn_Hf(-1)", "centre": "neutral", "energy_released_eV": {"HSE06": 4.46, "DD-r²SCAN": 5.05, "HISS": 4.69, "r²SCAN": 4.39}, "barrier_rests_on_an_extended_curve_in": "DD-r²SCAN and r²SCAN", "barrier_on_the_curves_eV": {"HSE06": 0.0, "DD-r²SCAN": 0.02, "HISS": 0.0, "r²SCAN": 0.01}, "Marcus's_barrier_eV": {"HSE06": 0.08, "DD-r²SCAN": 0.16, "HISS": 0.03}, "emitted_light_eV": {"HSE06": 0.07, "DD-r²SCAN": 0.53, "r²SCAN": 0.31}, "no_cross_section": "No usable electron–phonon coupling was obtained."}, "hole_capture": {"reaction": "Ca_Hf–Sn_Hf(-1) + h⁺ → Ca_Hf–Sn_Hf(0)", "centre": "attractive", "energy_released_eV": {"HSE06": 1.26, "DD-r²SCAN": 1.53, "HISS": 1.88, "r²SCAN": 0.2}, "barrier_rests_on_an_extended_curve_in": "r²SCAN", "Marcus's_barrier_eV": {"HSE06": 0.33, "DD-r²SCAN": 0.28, "HISS": 0.28}, "absorbed_light_that_frees_the_carrier_eV": {"HSE06": 5.65, "DD-r²SCAN": 6.05, "r²SCAN": 4.27}, "doubts_on_the_cross_section": "The coupling along the line is very weak, as it is where symmetry forbids it, so other vibrations, or a band just past the edge, may carry the capture. An attractive centre often captures much faster through its hydrogen-like states.", "direct_multiphonon_cross_section_at_300_K_cm²": {"HSE06": 5.2e-20, "DD-r²SCAN": 1.8e-18, "HISS": 9e-19, "r²SCAN": 8.6e-24}, "its_range_among_the_hybrids_in_decades": 1.5, "in_HSE06": {"coupling_eV_per_u½Å": 0.0023, "coupling_taken_at": "Ca_Hf–Sn_Hf(0)", "Sommerfeld_factor_at_300_K": 15.0, "coefficient_at_300_K_cm³_per_s": 3.4e-13, "cross_section_cm²": {"150 K": 2.4e-22, "450 K": 6.9e-19}, "its_activation_energy_near_300_K_eV": 0.19}}, "agreement_between_methods": {"the_level_lies": {"in the gap's lower half": "HSE06, DD-r²SCAN, HISS and r²SCAN"}, "the_lower_barrier_on_the_curves_is": {"the electron's": "HSE06, DD-r²SCAN, HISS and r²SCAN"}, "the_electron's_capture_is": {"inverted": "HSE06, DD-r²SCAN and r²SCAN", "not inverted": "HISS"}, "the_hole's_capture_is": {"not inverted": "HSE06, DD-r²SCAN, HISS and r²SCAN"}, "range_of_λ_among_the_hybrids_as_percent_of_its_mean": 17}, "atoms_in_HSE06": {"orbital_that_takes_the_carrier": "By Löwdin's projections at x = 0.4 and one k-point, which can make like atoms differ, it has 44% on O1 (mostly p) and 44% on O2 (mostly p), and 1% on the half of the atoms that is furthest from the defect.", "bonds_and_near_distances_that_change_most_Å_from_0_to_-1": ["O1–O2 1.457 → 2.159", "O1–Ca1 3.069 → 2.436", "O1–Hf2 2.824 → 3.139", "Hf3–O2 2.294 → 2.159", "Hf1–O12 2.020 → 2.092", "O4–Sn1 2.000 → 2.070"], "columns": "atom | place at x = 0, in Å from the defect's middle | move to x = 1, in Å | moments at x = 0 and 1, in μB | Bader charges likewise", "nearest_atoms": ["O1 | 0.88 0.01 0.55 | -0.51 0.14 -0.20 | 0.00 0.47 | -0.73 -1.06", "Ca1 | -1.85 1.28 -0.05 | 0.08 -0.03 0.01 | 0.00 0.02 | 1.60 1.60", "Sn1 | 1.09 -1.55 -0.74 | -0.03 0.12 0.10 | 0.00 0.00 | 2.62 2.62", "O2 | 2.15 -0.03 1.27 | 0.14 -0.04 0.05 | 0.00 0.45 | -0.75 -1.10", "O3 | -0.74 -2.30 -0.73 | 0.02 -0.04 -0.03 | 0.00 0.00 | -1.35 -1.36", "O4 | 2.19 -2.90 -1.73 | -0.04 0.05 0.04 | 0.00 0.00 | -1.39 -1.39", "O5 | 0.24 -0.55 -2.30 | 0.04 -0.06 -0.08 | 0.00 0.00 | -1.36 -1.36", "O6 | 1.78 -2.63 0.88 | -0.03 0.00 0.03 | 0.00 0.00 | -1.39 -1.38", "Hf1 | 0.56 1.04 2.38 | 0.05 -0.09 -0.11 | 0.00 0.00 | 2.73 2.75", "O7 | 2.63 -0.23 -1.42 | -0.01 0.03 0.01 | 0.00 0.00 | -1.40 -1.40", "O8 | -0.59 2.88 -0.81 | -0.03 0.06 0.02 | 0.00 0.00 | -1.35 -1.35", "O9 | -2.57 -0.23 -1.54 | 0.01 -0.01 0.00 | 0.00 0.00 | -1.40 -1.40", "O10 | -1.07 2.00 1.96 | 0.03 -0.01 0.03 | 0.00 0.00 | -1.35 -1.35", "O11 | -2.99 -0.31 1.21 | -0.01 -0.01 0.00 | 0.00 0.00 | -1.40 -1.40", "Hf2 | 3.27 1.38 -0.06 | -0.03 -0.03 0.03 | 0.00 0.00 | 2.77 2.77", "Hf3 | 2.85 -1.74 2.62 | 0.00 0.04 -0.01 | 0.00 0.01 | 2.76 2.76", "O12 | 1.30 2.43 3.65 | 0.00 -0.03 -0.04 | 0.00 0.00 | -1.40 -1.41"]}, "curves_in_HSE06": {"columns": "x | Q in u½Å | the cell's energy in eV above its own minimum, of Ca_Hf–Sn_Hf(0) | of Ca_Hf–Sn_Hf(-1). Brackets mark a point that the curve leaves out, as one charge's electrons are changing their state there or before it, and a dash one that wasn't obtained.", "points": ["-0.46 | -1.85 | 2.661 | –", "-0.36 | -1.46 | 1.449 | –", "-0.26 | -1.03 | 0.634 | –", "-0.17 | -0.68 | 0.243 | (4.765)", "0.00 | 0.00 | 0.000 | 4.106", "0.20 | 0.81 | 0.223 | 2.416", "0.40 | 1.61 | 0.713 | 1.201", "0.60 | 2.42 | 1.255 | 0.478", "0.80 | 3.22 | 1.673 | 0.109", "1.00 | 4.03 | (1.896) | 0.000", "1.22 | 4.92 | (1.995) | 0.122", "1.50 | 6.02 | – | 0.599", "1.76 | 7.07 | – | 1.314", "2.14 | 8.61 | – | 3.405"]}, "host_crystal": {"primitive_cell_Å": ["5.1136 0.0000 -0.0068", "0.0000 5.1816 0.0000", "-0.8647 0.0000 5.2237"], "supercell_matrix": [[-1, 2, -1], [1, 2, 1], [2, -1, -1]], "nearest_image_Å": 12.4, "means_over_directions_in_r²SCAN": {"optical_permittivity": 4.55, "static_permittivity": 17.6, "mean_longitudinal_optical_phonon_meV": 83}, "masses_of_one_band_and_valley_in_HSE06": {"electron": {"density_of_states": 1.6, "harmonic_mean": 1.3}, "hole": {"density_of_states": 3.1, "harmonic_mean": 2.7}}}, "notes_on_the_results": {"notes_with_values_in_HSE06_unless_they_name_another_method": ["This Ca_Hf–Sn_Hf(0) lies 0.30 eV above the lowest that was found at that charge, and so is metastable. The level between the two charges' lowest states is at 1.56 eV from the valence band's edge.", "At the other charge's structure Ca_Hf–Sn_Hf(0) has a lower electronic state than the one whose values are given: by 0.45 eV in r²SCAN (net spin 2 μB).", "Ca_Hf–Sn_Hf(-1) is never the lowest charge (a negative U), by at least 0.22 eV: 0 and -2 are equal at 1.34 eV from the valence band's edge.", "In r²SCAN the relaxation energy of Ca_Hf–Sn_Hf(0) is from a calculated point that the curves leave out, where the carrier has partly spread. The extended curve passes above it, at 1.63 eV, since the spreading lowers that point and the extension can overshoot, so the hole's barrier is rough."]}, "run_times": ["HSE06 relaxation and search for lower electronic states in our DFT code, 4 runs (144 atoms): 31 to 40 s each on one H100.", "HSE06 in our DFT code: both charges' relaxations, the points of both curves, and the searches for lower electronic states (144 atoms): 300 s on one H100.", "HSE06 relaxation of the perfect supercell, and band edges in the primitive cell, in our DFT code (144 atoms): 19 s on one H200.", "HSE06 electron–phonon couplings with the band edges in our DFT code (144 atoms): 71 s on one H100.", "DD-r²SCAN in our DFT code: both charges' relaxations, the points of both curves, and the searches for lower electronic states (144 atoms): 413 s on one H100.", "DD-r²SCAN relaxation of the perfect supercell, and band edges in the primitive cell, in our DFT code (144 atoms): 17 s on one H200.", "HISS in our DFT code: both charges' relaxations, the points of both curves, and the searches for lower electronic states (144 atoms): 406 s on one H100.", "HISS relaxation of the perfect supercell, and band edges in the primitive cell, in our DFT code (144 atoms): 49 s on one H200.", "r²SCAN in our DFT code: both charges' relaxations, the points of both curves, and the searches for lower electronic states (144 atoms): 1,295 s on 32 vCPUs (Intel Xeon 6975P-C).", "r²SCAN relaxation of the perfect supercell, and band edges in the primitive cell, in our DFT code (144 atoms): 20 s on 32 vCPUs (AMD EPYC)."]}